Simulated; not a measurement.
{"formula": "Y3InB", "space_group": "Pm-3m", "property": "plasma frequency and Fermi velocity", "method": {"name": "r²SCAN", "program": "The DFT code and BoltzTraP2 26.3.1", "known_error": "In our tests on 28 metals, its plasma frequencies missed the measured ones by 13% in the median and were mostly too high, most of all in the magnets Fe and FeSn, at 1.7 and 2.6 times the measured."}, "notes": ["BoltzTraP2 interpolated the bands from 70 irreducible k-points. The sums over the Fermi surface are at 300 K, without spin–orbit coupling. The plasma frequency is Drude's, unscreened. All electrons are taken to have one mean free path λ, which isn't calculated. Correlations that make electrons heavier are left out."], "structure": {"cell": {"a": 5.049}, "sites": [["Y", "3c", 0, 0.5, 0.5], ["In", "1a", 0, 0, 0], ["B", "1b", 0.5, 0.5, 0.5]], "relaxed_in": "r²SCAN", "starting_structure": "a calculated one from the Alexandria database"}, "values": {"plasma_frequency_eV": 2.91, "rms_fermi_velocity_1e5_m_per_s": 2.94, "resistivity_times_mean_free_path_1e-16_ohm_m2": 18.5}, "ground_state": {"method": "r²SCAN", "program": "dft", "energy_above_hull_meV_per_atom": 83, "magnetic_order": "none"}, "notes_on_the_results": {"notes": ["On their own k-mesh, these sums have 0.96 states per eV and atom at the Fermi level."]}, "run_times": {"this_property": ["r²SCAN single point with band energies, 3 runs (5 atoms, 500 k-points): from 10 s (bands at 70 k-points) to 23 s (bands at 320 k-points) on 4 vCPUs (Intel Xeon), summing to 44 s.", "BoltzTraP2, band interpolation and Boltzmann transport, 2 runs (5 atoms, 8 bands): 5 s (35 irreducible k-points) and 5 s (70 irreducible k-points) on 4 vCPUs (AMD EPYC).", "Together these used 3.6 vCPU-minutes."]}}